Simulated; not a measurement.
{"formula": "Ag2ScInO4", "space_group": "P-3m1", "property": "point defect", "of": {"defect": "Ag vacancy"}, "method": {"name": "DD-RSH-CAM supercell at one k-point, with the atoms held where r²SCAN left them after a search in PBEsol, and corrected for its size", "program": "VASP 6.6.1, with our DFT code for the band gap and the permittivities, and pydefect 0.10.1 for the correction"}, "notes": ["Charges from +1 to −1 were calculated, in a supercell of 72 atoms whose images lie 9.7 Å apart. There, at one mean-value k-point, away from Γ, VASP relaxed ten defect structures with PBEsol, and then, with r²SCAN, the best at each charge that the defect held. A relaxation stops, often at its first step in the second functional, once it is predicted to gain under 4 meV more in the first or 8 meV in the second, and that gain is counted. One that runs out of steps may have up to 50 meV left. The size correction (after Kumagai and Oba) uses a static permittivity of 7.9 to 11.8 by axis.", "In our tests on nine oxides of Zn, Cd or main-group metals, DD-RSH-CAM's gap was always wider than the measured one, by 0.7 eV on average. So this gap may be too wide, and levels may lie nearer one edge or both than is given.", "The remaining notes are on the crystal's structure and ground state.", "r²SCAN puts Cu's and Ag's filled d levels too high, so such a compound's gap is typically 0.8 to 1.5 eV too narrow, and can close."], "caution": "Some of these results are doubtful; see the notes after them.", "values": {"host_band_gap_eV": 2.92, "stable_charges": [0, -1], "transition_levels": [{"charges": "0/-1", "above_valence_band_eV": null, "below_conduction_band_eV": null}]}, "structure": {"cell": {"a": 3.243, "c": 12.524}, "sites": [["Ag", "2d", "1/3", "2/3", 0.246], ["Sc", "1a", 0, 0, 0], ["In", "1b", 0, 0, 0.5], ["O", "2d", "1/3", "2/3", 0.0805], ["O", "2d", "1/3", "2/3", 0.4126]], "relaxed_in": "r²SCAN", "starting_structure": "a calculated one from the Open Quantum Materials Database"}, "ground_state": {"method": "r²SCAN", "program": "our DFT code", "energy_above_hull_meV_per_atom": 3, "magnetic_order": "none"}, "notes_on_the_results": {"notes": ["VASP then ran DD-RSH-CAM on three of the defect's structures and on the perfect cell, with the atoms held. Those are the states that were stable in r²SCAN or might become so, and the hybrid hasn't tested any other charge. The valence-band top is the perfect cell's highest level, moved by r²SCAN's step from its k-point to the true top, and the gap of 2.9 eV is DD-RSH-CAM's by our DFT code. DD-RSH-CAM's share of exact exchange falls from 100% at short range to 19% at long range, which is the inverse of the crystal's electronic permittivity, and is half way between at 0.3 Å.", "A carrier that is widely spread in r²SCAN isn't shown to be localised in the hybrid. In so small a cell its exchange with itself and the size correction then make its level too deep, so that isn't settled. In our tests such acceptors came out 0.15 to 0.35 eV deeper than measured.", "As the Fermi level rises through the gap, the defect's charge goes from 0 to −1. (0/−1) isn't settled, and came out 0.45 eV above the valence-band top and 2.47 eV below the conduction-band bottom. No positive state was found to be stable in the gap (though the crossing (+1/0) lies only 0.19 eV inside the valence band).", "Counting from the valence-band top, the study from r²SCAN's energies, in HSE06's gap of 2.2 eV, has (0/−1) shallow, about 0.1 eV from the valence-band top by a hydrogen-like model.", "At a charge of −1, its 2 nearest O (at first 2.08 Å away) move about 0.05 Å outwards. At a charge of 0, with one unpaired electron and 55% of the atoms' spin on six Ag and one O, its 2 nearest O (at first 2.08 Å away) move about 0.05 Å outwards.", "At a charge of +1, DD-RSH-CAM leaves a force of 1.2 eV/Å, net of any in the perfect cell, on an atom of a localised state that misses being stable by 0.19 eV, so that state might gain up to some tenths of an eV by relaxing."], "on_the_method": {"known_error": "This sort of defect wasn't checked systematically, but donors' levels deeper than 0.1 eV were 0.4 eV from measured ones on average, and anion vacancies' 0.2 eV."}}, "run_times": {"this_property": ["Our DFT code, r²SCAN DFPT permittivity and Born charges with their ground state (8 atoms, 225 k-points, further k-points of its own for the field's response): 12 s on 16 vCPUs (AMD EPYC).", "Our DFT code, RPA@r²SCAN dielectric matrix at one q-point with its ground state (8 atoms, 9 k-points, 1,024 empty bands, 150 eV screening cutoff): 6 s on 16 vCPUs (AMD EPYC).", "Our DFT code, DD-RSH-CAM single point (8 atoms, 225 k-points): 98 s on 16 vCPUs (Intel Xeon).", "Our DFT code, DD-RSH-CAM's screened stand-in single point with band energies (8 atoms, 225 k-points, bands at 2 k-points): 94 s on 16 vCPUs (Intel Xeon).", "Our DFT code, r²SCAN single point (8 atoms, 98 k-points): 7 s on 4 vCPUs (Intel Xeon).", "Our DFT code, HSE06 single point with band energies (8 atoms, 225 k-points, bands at 2 k-points): 63 s on 16 vCPUs (AMD EPYC).", "Our DFT code, r²SCAN single point with band energies (8 atoms, 225 k-points, bands at 4 k-points): 7 s on 4 vCPUs (Intel Xeon).", "Our DFT code, r²SCAN DFPT Γ-point phonons, permittivity and Born charges with their ground state (8 atoms, 225 k-points, further k-points of its own for the field's response): 25 s on 16 vCPUs (AMD EPYC).", "pydefect, finite-size charge corrections, 16 runs: 2 to 3 s each on 4 vCPUs, summing to 36 s.", "Its runs, timed or not, include those on the perfect crystal, and the semilocal search for the defect's structures."]}}